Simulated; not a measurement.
{"formula": "LiTiO(AsO4)", "space_group": "Pnma", "property": "orbital make-up of the electronic states", "method": {"name": "r²SCAN, with Löwdin's projections of the states", "program": "our DFT code", "known_error": "In our tests on 61 crystals, our DFT code and VASP agreed within 0.05 eV on a centre and 1 point on a share nine times in ten, but another choice of orbitals often changes a share by 10 to 60% of itself, and typically moves a centre by 0.1 eV, or by 0.3 for an early metal's d and 0.7 for a metal's p."}, "notes": ["Our DFT code projects the states on free atoms' orbitals, made orthogonal by Löwdin's method, and our own script averages over energy, so counts and shares are approximate.", "A shell's centre is the mean energy of the middle 80% of its filled states, over all its element's atoms, and its marks are the means around their 10% and 90% points. Its count includes its share of the bonds, so a formally empty shell has one too.", "What a shell has below the lowest energy that is counted, as in the 2s bands of N, O and F, is left out, so its count can be short.", "Energies are from the valence-band top, and states are counted down to −12 eV, or −17 for As 4s. A shell may have gaps between its marks, so its centre is a mean and needn't be a level. Weight in a distant band can pull a mark far out, and the centre too.", "The shares of the highest filled and the lowest empty state are means over any states that are degenerate with them. Those within 0.3 eV can differ, since a flatter band nearby can outweigh that state.", "The rest of the states lies in shells that aren't named, such as most elements' outer s, or in no orbital, as between the atoms. Most metals' empty p shells aren't projected on, so their neighbours' counts and shares take in part of that weight.", "The remaining notes are on the crystal's structure and ground state.", "In a wide-gap oxide of Ti, V, Nb, Ta, Mo or W, the gap in r²SCAN is typically 0 to 15% below the measured edge of absorption, by our tests."], "values": {"filled_shells": {"Ti 3d": {"electrons_per_atom": 2.0, "centre_eV": -2.7, "lower_mark_eV": -5.5, "upper_mark_eV": -0.9}, "As 4s": {"electrons_per_atom": 0.5, "centre_eV": -8.52, "lower_mark_eV": -8.7, "upper_mark_eV": -7.9}, "As 4p": {"electrons_per_atom": 1.1, "centre_eV": -4.89, "lower_mark_eV": -5.5, "upper_mark_eV": -2.6}, "O 2p": {"electrons_per_atom": 5.0, "centre_eV": -2.26, "lower_mark_eV": -5.5, "upper_mark_eV": -0.6}}, "shares_within_0.3_eV_of_the_valence_band_top_percent": {"O 2p": 96, "Ti 3d": 3, "the rest": 1}, "shares_within_0.3_eV_of_the_conduction_band_bottom_percent": {"Ti 3d": 82, "O 2p": 10, "As 4s": 3, "As 4p": 2, "the rest": 4}, "shares_of_the_highest_filled_state_percent": {"O 2p": 97, "Ti 3d": 2, "the rest": 1}, "shares_of_the_lowest_empty_state_percent": {"Ti 3d": 78, "O 2p": 11, "As 4s": 6, "As 4p": 1, "the rest": 5}}, "structure": {"cell": {"a": 7.506, "b": 6.589, "c": 7.46}, "sites": [["Li", "4a", 0, 0, 0], ["Ti", "4c", 0.1641, 0.25, 0.2756], ["As", "4c", 0.3734, 0.25, 0.8694], ["O", "4c", 0.0627, 0.25, 0.5099], ["O", "4c", 0.1888, 0.25, 0.9993], ["O", "4c", 0.3845, 0.25, 0.3348], ["O", "8d", 0.126, 0.5459, 0.2352]], "relaxed_in": "r²SCAN", "starting_structure": "a calculated one from the Materials Project"}, "ground_state": {"method": "r²SCAN", "program": "our DFT code", "energy_above_hull_meV_per_atom": 0, "magnetic_order": "none"}, "run_times": {"this_property": ["Our DFT code, r²SCAN single point with density of states (32 atoms, 4×4×4 k-mesh, 576-point k-mesh for the density of states): 67 s on 16 vCPUs (AMD EPYC)."]}}